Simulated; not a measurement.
{"formula": "Sr2LaAu3", "space_group": "Cmmm", "property": "orbital make-up of the electronic states", "method": {"name": "r²SCAN, with Löwdin's projections of the states", "program": "our DFT code", "known_error": "In our tests on 61 crystals, our DFT code and VASP agreed within 0.05 eV on a centre and 1 point on a share nine times in ten, but another choice of orbitals often changes a share by 10 to 60% of itself, and typically moves a centre by 0.1 eV, or by 0.3 for an early metal's d and 0.7 for a metal's p."}, "notes": ["Our DFT code projects the states on free atoms' orbitals, made orthogonal by Löwdin's method, and our own script averages over energy, so counts and shares are approximate.", "A shell's centre is the mean energy of the middle 80% of its filled states, over all its element's atoms, and its marks are the means around their 10% and 90% points. Its count includes its share of the bonds, so a formally empty shell has one too.", "Energies are from the Fermi level, and states are counted down to −12 eV, or −17 for La 5d. A shell may have gaps between its marks, so its centre is a mean and needn't be a level. Weight in a distant band can pull a mark far out, and the centre too.", "Densities of states are of both spins, and are converged to about 5%, except beside narrow peaks and in dips. Those at the Fermi level are averaged over about 0.1 eV, so beside a steep edge they take in its tail.", "The rest of the states lies in shells that aren't named, such as most elements' outer s, or in no orbital, as between the atoms. Most metals' empty p shells aren't projected on, so their neighbours' counts and shares take in part of that weight.", "The empty d shell of Sr is projected on for the shares, and not for the counts.", "The d shells of Sr and La are wide enough to take in part of the neighbours' states, so their weight in the filled states and at the Fermi level can be too high.", "The f shell of La is empty in the free atom, so its count is mixed in from other states, and its weight in the filled states and at the Fermi level depends much on the projection.", "These states are calculated without spin–orbit coupling, which would split Au 5d."], "values": {"filled_shells": {"La 5d": {"electrons_per_atom": 2.5, "centre_eV": -2.44, "lower_mark_eV": -5.3, "upper_mark_eV": -0.2}, "La 4f": {"electrons_per_atom": 0.2, "centre_eV": -2.47, "lower_mark_eV": -5.0, "upper_mark_eV": -0.1}, "Au 5d": {"electrons_per_atom": 9.7, "centre_eV": -4.72, "lower_mark_eV": -5.2, "upper_mark_eV": -4.1}}, "states_at_the_fermi_level_per_eV_per_atom": 0.69, "mean_states_per_eV_per_atom_in_ranges_from_the_fermi_level": {"−1.5 to 0 eV": 0.42, "−0.3 to 0 eV": 0.63, "0 to 0.3 eV": 0.74, "0 to 1.5 eV": 0.72}, "shares_at_the_fermi_level_percent": {"Sr 4d": 32, "La 5d": 26, "Au 5d": 5, "La 4f": 4, "the rest": 33}, "states_at_the_fermi_level_per_eV_per_atom_of_its_element": {"Sr 4d": 0.67, "La 5d": 1.07, "La 4f": 0.14, "Au 5d": 0.07}}, "structure": {"cell": {"a": 5.362, "b": 16.165, "c": 7.606}, "sites": [["Sr", "2a", 0, 0, 0], ["Sr", "2d", 0, 0, 0.5], ["Sr", "4i", 0, 0.333, 0], ["La", "4j", 0, 0.3369, 0.5], ["Au", "4l", 0, 0.5, 0.2563], ["Au", "8n", 0, 0.1737, 0.2738]], "relaxed_in": "r²SCAN", "starting_structure": "a calculated one from the Alexandria database"}, "ground_state": {"method": "r²SCAN", "program": "our DFT code", "energy_above_hull_meV_per_atom": 44, "magnetic_order": "none"}, "notes_on_the_results": {"notes": ["Within 1.5 eV of the Fermi level the density of states, per eV and atom and averaged over about 0.1 eV, is highest (1.15) at the upper end of that range. Within 1.5 eV of the Fermi level it is lowest (0.10) at the lower end of that range."]}, "run_times": {"this_property": ["Our DFT code, r²SCAN single point with density of states, 2 runs (12 atoms, 245 k-points, 1,521-point k-mesh for the density of states): 56 to 60 s each on 16 vCPUs (AMD EPYC).", "Of these, the runs added for the analysis of the shells (methods run: r²SCAN) used 15 vCPU-minutes.", "Of these, the runs added for the analysis of the Fermi level (methods run: r²SCAN) used 16 vCPU-minutes.", "A calculation may also rest on runs that weren't added for it."]}}